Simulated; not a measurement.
{"material": "amorphous Mg₀.₉Sr₀.₁O₀.₇₃N₀.₁₈ on GaN", "family": "amorphous insulators on GaN and silicon carbide", "design": {"channel": "GaN", "host": "Mg", "guest": "Sr", "share": 0.1, "nitrogen": 0.2}, "what": "band alignment of amorphous Mg₀.₉Sr₀.₁O₀.₇₃N₀.₁₈ on GaN(0001)", "method": "The line-up is the mean of 10 stacks in r²SCAN, and the insulator's edges are the median of 6 vibrating cells in dielectric-dependent PBE0. All were quenched with the learned potential PET-MAD. The channel's edges are HSE06's, with spin–orbit coupling. The code is our DFT code, but for the channel's lattice and spin–orbit shift and the permittivity, which are VASP's. The interfaces are abrupt, with no interlayer. A stack has a gap if r²SCAN gives it over 0.3 eV at its one k-point. The others are averaged in, and the barriers are unsound if they are the majority. The optical permittivity is from r²SCAN in VASP.", "check_against_measurements": {"summary": "Barriers for holes were compared with 18 photoemission values from three groups, mostly of simple oxides on GaN. A change of insulator within one group's values was 0.63 eV off, against 1.03 eV for predicting no change, but among the metal oxides alone it was hardly better than predicting no change. Barriers for electrons failed the same check (1.6 eV off, no better than no change), and oxynitrides, the interface's own dipole and the other properties are unchecked.", "properties": {"barrier for holes": {"bar": "missed, with an error in a change of 0.63 eV, where 0.5 was allowed and predicting no change gives 1.03", "least_change_taken_as_resolved": "0.65 eV"}}, "failed": {"barrier for electrons": "an error in a change of 1.63 eV, against a bar of 0.50 and 1.60 for predicting no change"}}, "known_limit": "Against 12 measured cases on GaN and SiC, ten of this method's conduction edges were within about 0.8 eV, as often high as low. MgO's was about 3 eV too low, and that of an oxide of Al and Ti 1.5 eV too high. So a change in the barrier for electrons between insulators was no better than predicting none.", "caveats": ["By our own rule, a cell is partly crystallised if its cations' strongest Bragg peak is over half a perfect crystal's. Glassy ones have 0.15 to 0.4 of it, and some lie between.", "The hybrid's gaps of these glasses can miss those of real films by about 2 eV either way. Silica's is 9.9 eV against a measured 8.9 (Afanas'ev and Stesmans, 2000), and MgO's barriers on GaN are 2.3 eV for holes and 0.1 for electrons, against a measured 1.2 and 2.8 (Supardan and colleagues, 2019)."], "why_null": "On GaN, this method put the conduction edge about 3 eV too low for MgO, and 1.5 eV too high for an oxide of Al and Ti, so it gives no barrier for electrons for insulators like those.", "against_photoemission": "This very pair wasn't compared. In the check's MgO on GaN, the insulator's conduction edge over the channel's valence edge is 2.91 eV below one group's measured value, and the barrier for holes is 1.12 eV above one group's measured value. Nitrogen moves the valence edge, and this design may miss by another amount.", "percent_of_stacks_with_a_gap": 90.0, "channel_gap_ev": 3.154, "values": {"electron_barrier_ev": null, "hole_barrier_ev": -0.075, "insulator_gap_ev": 3.632, "density_g_cm3": 3.04, "optical_permittivity": 3.431}, "standard_errors_of_sampling": {"electron_barrier_ev": null, "hole_barrier_ev": 0.155, "insulator_gap_ev": 0.063, "density_g_cm3": 0.012, "optical_permittivity": 0.018}, "partly_crystallised_but_counted_with_the_rest": {"stacks": "0 of 10", "cells_of_the_glass": "0 of 6"}, "definitions": "The barrier for holes is the channel's valence edge less the insulator's, and that for electrons is the insulator's conduction edge less the channel's. By our own rule, the glass's valence edge passes over one filled level for every 20 anions, which in oxides usually puts it 0.2 to 0.7 eV under the highest, and with nitrogen can put it further. Its conduction edge passes over up to as many empty levels that are spread over fewer than ten atoms.", "run_times": ["r²SCAN and HSE06 on the channel's crystal in our DFT code (4 atoms): 11 s on 16 vCPUs (Intel Xeon).", "melt, quench and vibrations of the glass with PET-MAD, 6 runs (132 atoms): 2,327 to 2,638 s each on 4 vCPUs (AMD EPYC).", "r²SCAN relaxation of the glass in our DFT code, 6 runs (132 atoms): 202 to 962 s each on 16 vCPUs (AMD EPYC, Intel Xeon).", "levels of the glass in our DFT code, once with HSE06 and twice with dielectric-dependent PBE0, 6 runs (132 atoms): 312 to 598 s each on 16 vCPUs (AMD EPYC, Intel Xeon).", "melt and quench of the insulator on the channel with PET-MAD, 10 runs (310 atoms): 748 to 3,201 s each on 16 vCPUs (AMD EPYC, Intel Xeon).", "r²SCAN relaxation of the stack in our DFT code, 10 runs (400 atoms): 369 to 1,045 s each on 16 vCPUs (AMD EPYC)."]}